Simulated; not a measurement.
{"formula": "BeO", "space_group": "P4_2/mnm", "property": "point defect", "of": {"defect": "interstitial Cu"}, "method": {"name": "HSE06 supercell at one k-point, with the atoms held where r²SCAN left them after a search in PBEsol, and corrected for its size", "program": "VASP 6.6.1, with our DFT code for the band gap and the permittivities, and pydefect 0.10.1 for the correction", "known_error": "This sort of defect wasn't checked systematically, but donors' levels deeper than 0.1 eV were 0.3 eV from measured ones on average, and anion vacancies' 0.5 eV."}, "notes": ["Charges from +3 to −3 were calculated, in a supercell of 128 atoms whose images lie 10.7 Å apart. There, at one mean-value k-point, away from Γ, VASP relaxed 20 defect structures with PBEsol, and then, with r²SCAN, the best at each charge that the defect held. A relaxation stops, often at its first step in the second functional, once it is predicted to gain under 4 meV more in the first or 8 meV in the second, and that gain is counted. One that runs out of steps may have up to 50 meV left. The size correction (after Kumagai and Oba) uses a static permittivity of 5.7 to 7.3 by axis.", "The study in r²SCAN has these doubts. A charge more negative than −1 would be unusual for this defect, and isn't counted. Its last electrons may be trapped on the host's atoms beside it. Whether a charge more negative than −1 is stable isn't known, since that turns on an energy that this method can't give. The hybrid ran only on its structures, so a level beside a charge of −3 isn't settled here either.", "Where Cu has a partly filled d or f shell, its levels are less sure, since its structures and spins are r²SCAN's, and a hybrid too can misplace such a shell.", "Each charge's spin was chosen in PBEsol, at a k-point that splits degenerate levels, so a higher one may be the true one. Only the nearest neighbours are listed, so longer bonds may be left out.", "The remaining notes are on the crystal's structure and ground state.", "A real form can lie above another if it is made at high pressure or temperature. DFT can also misrank two forms, as r²SCAN puts rutile above anatase, and hcp Co above bcc.", "The gap in r²SCAN is typically 20 to 30% too narrow, by our tests."], "caution": "Some of these results are doubtful; see the notes after them.", "values": {"host_band_gap_eV": 9.14, "stable_charges": [2, 1, -1], "further_charges_may_be_stable": true, "transition_levels": [{"charges": "+2/+1", "above_valence_band_eV": 2.65, "below_conduction_band_eV": 6.48}, {"charges": "+1/-1", "above_valence_band_eV": 6.92, "below_conduction_band_eV": 2.22}]}, "structure": {"cell": {"a": 4.604, "c": 2.683}, "sites": [["Be", "4f", 0.1733, 0.1733, 0], ["O", "4g", 0.1889, 0.8111, 0]], "relaxed_in": "r²SCAN", "starting_structure": "a calculated one from the Materials Project"}, "ground_state": {"method": "r²SCAN", "program": "our DFT code", "energy_above_hull_meV_per_atom": 15, "magnetic_order": "none"}, "notes_on_the_results": {"notes": ["VASP then ran HSE06 on seven of the defect's structures and on the perfect cell, with the atoms held. Those are the states that were stable in r²SCAN or might become so, and the hybrid hasn't tested any other charge. The valence-band top is the perfect cell's highest level, moved by r²SCAN's step from its k-point to the true top, and the gap of 9.1 eV is HSE06's by our DFT code.", "As the Fermi level rises through the gap, the defect's charge seems to go from +2 to +1, then −1, then −3. (+2/+1) lies 2.65 eV above the valence-band top and 6.48 eV below the conduction-band bottom. (+1/−1) lies 6.92 eV above the valence-band top and 2.22 eV below the conduction-band bottom. It takes more than one electron at once (negative U), and there the charge 0 lies 0.54 eV higher. (−1/−3) isn't settled, and came out 8.18 eV above the valence-band top and 0.96 eV below the conduction-band bottom. It takes more than one electron at once (negative U), and there the charge −2 lies 0.35 eV higher.", "Counting from the valence-band top, the study from r²SCAN's energies, in the same gap, has (+3/+2) at 0.14 eV; (+2/+1) at 2.75 eV; (+1/−1) at 6.90 eV; (−1/−3) at 8.22 eV. Not all of that study's levels are settled.", "At a charge of +1, it has 4 O at 1.85 to 2.11 Å and 2 Be at 2.13 to 2.22 Å, and one Be atom has moved 0.9 Å away from it. At a charge of +2, with one unpaired electron and 73% of the atoms' spin on one Cu, it has 6 O at 1.85 to 2.16 Å, and 2 Be atoms have moved 0.9 Å away from it. At a charge of −1, it has 3 O at 2.01 to 2.13 Å and 4 Be at 2.07 to 2.12 Å, and one O atom has moved 1.1 Å away from it. At a charge of −3, it has 2 O at 2.00 to 2.10 Å and 7 Be at 2.02 to 2.43 Å, and 2 O atoms have moved 0.8 to 0.9 Å away from it.", "HSE06 often makes so wide a gap too narrow, by a few tenths of an eV or, in the widest, by over 2 eV, so levels may lie further from one edge or both than is given, and one just inside the true gap may be missed.", "The remaining notes are on the crystal's structure and ground state.", "The crystal lies 15 meV per atom above another structure of this formula, a measured one (COD 9008861) in space group P6_3mc."]}, "run_times": {"this_property": ["Our DFT code, r²SCAN single point (8 atoms, 160 k-points): 4 s on 4 vCPUs (AMD EPYC).", "Our DFT code, HSE06 single point with band energies (8 atoms, 108 k-points, bands at 1 k-point): 7 s on 16 vCPUs (AMD EPYC).", "Our DFT code, r²SCAN single point with band energies (8 atoms, 539 k-points, bands at 4 k-points): 5 s on 4 vCPUs (AMD EPYC).", "Our DFT code, r²SCAN DFPT Γ-point phonons, permittivity and Born charges with their ground state (8 atoms, 160 k-points, further k-points of its own for the field's response): 12 s on 4 vCPUs (AMD EPYC).", "pydefect, finite-size charge corrections, 29 runs: 1 to 3 s each on 4 vCPUs, summing to 62 s.", "Its runs, timed or not, include those on the perfect crystal, and the semilocal search for the defect's structures."]}}